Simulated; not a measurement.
{"formula": "C16H17NO2S", "space_group": "P2_1", "property": "Bader charges", "method": {"name": "r²SCAN+rVV10, with Bader's analysis of the density", "program": "our DFT code", "known_error": "In our tests on over 100 crystals, our DFT code's and VASP's mean charges of an element differed by 0.01 e in the median, and by about 0.3 e at most, in perchlorates, where our DFT code's match a calculation with all the electrons."}, "notes": ["Sites are numbered by element in the order of the structure's list, and are given only where an element's atoms differ by 0.05 e or more.", "A Bader charge is not an oxidation state: in a salt it's usually smaller, and in an alloy it also counts how the atoms share the space.", "Our own script averages the atoms' charges, and gives any maximum of the density on a bond between two like atoms of a non-metal or metalloid to those atoms.", "The remaining notes are on the crystal's structure and ground state.", "In a crystal of molecules, the gap in r²SCAN+rVV10 was typically 35 to 45% narrower than by G₀W₀ in our tests."], "values": {"mean_charges_e": {"C": -0.01, "H": 0.06, "O": -1.38, "N": -1.19, "S": 3.06}, "charges_of_unlike_sites_e": {"C1": -0.21, "C2": 0.19, "C3": -0.02, "C4": -0.02, "C5": 0.25, "C6": -0.01, "C7": -0.01, "C8": -0.03, "C9": -0.03, "C10": 0.04, "C11": -0.05, "C12": -0.03, "C13": -0.06, "C14": -0.05, "C15": -0.05, "C16": -0.06, "H1": 0.08, "H2": 0.07, "H3": 0.09, "H4": 0.09, "H5": 0.09, "H6": 0.07, "H7": 0.05, "H8": 0.05, "H9": 0.07, "H10": 0.05, "H11": 0.03, "H12": 0.06, "H13": 0.04, "H14": 0.04, "H15": 0.04, "H16": 0.07, "H17": 0.06}, "mean_basin_volumes_Å3": {"C": 10.7, "H": 6.5, "O": 18.2, "N": 13.7, "S": 5.8}}, "structure": {"cell": {"a": 7.115, "b": 12.45, "c": 7.988, "beta": 102.8}, "sites": [["C", "2a", 0.0004, 0, 0.363], ["C", "2a", 0.0204, 0.2083, 0.9916], ["C", "2a", 0.0356, 0.5552, 0.4957], ["C", "2a", 0.0519, 0.0204, 0.6677], ["C", "2a", 0.1012, 0.2259, 0.1755], ["C", "2a", 0.1204, 0.9105, 0.3839], ["C", "2a", 0.1779, 0.9329, 0.6927], ["C", "2a", 0.2076, 0.8774, 0.5487], ["C", "2a", 0.2829, 0.9026, 0.8702], ["C", "2a", 0.3071, 0.2593, 0.2436], ["C", "2a", 0.3379, 0.3033, 0.555], ["C", "2a", 0.3726, 0.2318, 0.4308], ["C", "2a", 0.3946, 0.2789, 0.7287], ["C", "2a", 0.4652, 0.1348, 0.4831], ["C", "2a", 0.4769, 0.6104, 0.3431], ["C", "2a", 0.4872, 0.1819, 0.78], ["H", "2a", -0.0006, 0.2513, 0.2508], ["H", "2a", 0.0227, 0.0612, 0.7788], ["H", "2a", 0.1121, 0.2179, 0.9009], ["H", "2a", 0.1324, 0.7228, 0.0567], ["H", "2a", 0.1328, 0.6232, 0.5142], ["H", "2a", 0.1459, 0.8678, 0.2728], ["H", "2a", 0.1961, 0.9202, 0.9636], ["H", "2a", 0.267, 0.3792, 0.5146], ["H", "2a", 0.3018, 0.808, 0.5655], ["H", "2a", 0.3156, 0.346, 0.2242], ["H", "2a", 0.3231, 0.8179, 0.8779], ["H", "2a", 0.3668, 0.3355, 0.8237], ["H", "2a", 0.3977, 0.2197, 0.1681], ["H", "2a", 0.4156, 0.9498, 0.9073], ["H", "2a", 0.4035, 0.5351, 0.3032], ["H", "2a", 0.4683, 0.6618, 0.085], ["H", "2a", 0.4933, 0.0791, 0.3869], ["O", "2a", 0.1446, 0.4574, 0.9628], ["O", "2a", 0.267, 0.6151, 0.8302], ["N", "2a", 0.0744, 0.1148, 0.1081], ["S", "2a", 0.1075, 0.5458, 0.8434]], "relaxed_in": "r²SCAN+rVV10", "starting_structure": "a measured one from the Crystallography Open Database"}, "ground_state": {"method": "r²SCAN+rVV10", "program": "our DFT code", "energy_above_hull_meV_per_atom": 207, "magnetic_order": "none"}, "notes_on_the_results": {"notes": ["The basins leave out 2% of the cell, where the density is under 0.001 electrons per bohr³."]}, "run_times": {"this_property": ["Our DFT code, r²SCAN+rVV10 single point with Bader charges (74 atoms, 60 k-points): 54 s on 16 vCPUs (Intel Xeon)."]}}